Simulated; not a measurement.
{"material": "ZrSSe (Se–Zr–S from the bottom) on HfSe₂, antiparallel", "series": ["One layer on HfSe₂, antiparallel, on a common lattice: the upper layer changes", "ZrSSe (Se–Zr–S from the bottom) on one layer, antiparallel, on a common lattice: the lower layer changes"], "method": "Plane-wave PAW DFT in VASP, with static nuclei and a dipole correction, for a free-standing stack. It's relaxed in r²SCAN+rVV10 at 380 eV and 12×12 k-points, and again in each of rev-vdW-DF2, optB86b-vdW and LDA, on that method's own lattice. The layers are strained to one lattice, at which their tensions cancel, so there is no moiré. HSE06-D3(BJ) gives single points on the r²SCAN+rVV10 structures, at 350 eV and 9×9 k-points. Levels are generalised Kohn–Sham ones, on the mesh and the lines of symmetry, or for HSE06 on its mesh and at the main method's edges and valleys. Spin–orbit coupling is left out unless it's named, and starts with spin were tried in r²SCAN+rVV10. Each layer's type of structure is assumed, and it may never have been made in that form. The whole upper layer is shifted along the cell's long diagonal, and at each shift only its mean place in the plane is held. Each stacking keeps its symmetry, which in the hollows is threefold. Barriers and stresses are read from a Fourier series through those energies and slopes. Real bilayers switch by moving their walls, so the barrier gives no coercive field. Where a gap is closed, or so small that the smearing lets charge cross it, those k-points are too few. So unless a doubt says otherwise, the levels there, and any step and moved electrons, are from single points with 30×30 k-points and a smearing of 0.01 eV. Two hollows whose steps are subtracted share those settings. A stacking's energy is also from those points if both it and the first hollow have one. The structures, modes, binding energies, sliding curves and barriers keep the usual settings. The FFT grids are set by hand, so that compared runs share them, and VASP warns wherever one is under its accurate size.", "definitions": "In the eclipsed stacking the facing anions lie over each other, and the hollow ones are a third and two thirds of the cell's long diagonal from it. A stacking's letters are its planes' sites from the bottom, with capitals for the anions and a space between layers. Two layers are parallel if the sites run the same way from the first plane of each to its second. The binding energy is against the layers alone on the same lattice, per area of one interface, and a spacing is between the facing planes of atoms. The potential's step is the electrostatic potential in the vacuum above less that below, and so is positive where the dipole points up. An electron's vacuum level is that much higher below than above. The polarisation is the dipole per area, which is ε₀ times the step. The moved electrons are those that cross the middle of a gap as the layers are put together.", "known_errors": ["Against measurements, r²SCAN+rVV10's mean absolute error, as a share of their mean, is 16% for the steps of BN's and four dichalcogenides' parallel stacks of 2 to 6 layers (chiefly Wang et al., arXiv:2108.07659, and Cao et al., arXiv:2407.20303; 14 values, mostly too low; 18% in changes between like cases, with 13 of 16 the right way; mark met); 2.8% for a BN bilayer's steps up to 1.7 GPa (arXiv:2609.30491; 5 values, mostly too high; 13% in changes between like cases, with 10 of 10 the right way; mark met); 6% for the splittings at K between the layers of WSe₂ (2 values; 36% in changes between like cases, with 1 of 1 the right way; mark met); 7% for bilayers' shear modes (10 values, mostly too low; 29% in changes between like cases, with 4 of 4 the right way; mark met); 6% for their breathing modes (7 values, mostly too low; 48% in changes between like cases, with 5 of 5 the right way; mark met); 51% for a shear wall's width in WS₂ (Weston et al., arXiv:1911.12664, who don't define it; 1 value, too high; mark missed); 0.3% for hexagonal layers' lattice constants, against their bulk crystals' (11 values, mostly too high; 2.2% in changes between like cases, with 53 of 53 the right way; mark met); 1.6% for the distances between layers' middles, against their bulk crystals' (13 values, mostly too high; 3.4% in changes between like cases, with 67 of 67 the right way; mark met). The marks are our own, and were set beforehand.", "Barriers and binding energies weren't checked against measurements. In an early sample of these bilayers, the bridge's energy differs from the RPA's by 6% (40 cases, and 30% at worst) in r²SCAN+rVV10, and by 77% (40 cases, mostly above, and 124% at worst) in HSE06-D3(BJ). Neither the RPA nor HSE06-D3(BJ) has its own spacings, on which that energy depends steeply.", "The LDA has no long-range dispersion. Its binding energies in an early sample of bilayers differ from r²SCAN+rVV10's by 34% (144 cases, mostly below, and 50% at worst).", "In an early sample, Quantum ESPRESSO differs from VASP by 7% (47 cases, mostly below, and at worst −9.9 against +1.9 mV) in the step, and 11% (56 cases, mostly below, and 18% at worst) in the bridge's energy. Each such percentage is the sum of the differences' sizes over the sum of the values'. A later case can differ by more than the sample's worst.", "A Janus layer's own step differs between the codes through Quantum ESPRESSO's potentials, which were made for PBE. In one MoSSe layer its step is 11% under VASP's with PseudoDojo's and 5% over with SG15's, while harder potentials move VASP's by under 2%.", "Band edges and gaps weren't checked against measurements. These methods' gaps, HSE06's included, are usually under a free layer's quasiparticle gap."], "doubts": ["Some of these results are doubtful; see the notes after them."], "layers_from_the_bottom": [{"layer": "HfSe₂", "structure": "octahedral (T)", "r²SCAN+rVV10": {"own_lattice_constant_A": 3.748, "strain_percent": -0.2, "size_of_its_own_step_V": 0.0}}, {"layer": "ZrSSe (Se–Zr–S from the bottom)", "structure": "octahedral (T)", "r²SCAN+rVV10": {"own_lattice_constant_A": 3.733, "strain_percent": 0.21, "size_of_its_own_step_V": 0.076}}], "symmetry": "The two hollow stackings aren't related by symmetry, so they can differ in energy, and their dipoles needn't be opposite.", "lattice_constant_A": {"r²SCAN+rVV10": 3.741, "rev-vdW-DF2": 3.723, "optB86b-vdW": 3.718, "LDA": 3.666}, "binding_energy_in_the_lower_hollow_meV_per_A2": {"r²SCAN+rVV10": 16.56, "LDA": 12.14}, "stackings": {"first hollow": {"sites": "AbC AcB", "spacing_A": {"r²SCAN+rVV10": 3.186, "rev-vdW-DF2": 3.091, "optB86b-vdW": 3.097, "LDA": 2.95}, "potential's_step_mV": {"r²SCAN+rVV10": 110.0, "rev-vdW-DF2": 93.8, "optB86b-vdW": 86.0, "LDA": 138.5, "HSE06-D3(BJ)": 100.8}, "upward_force_left_on_the_upper_layer_eV_per_A_per_cell": {"HSE06-D3(BJ)": -0.126}, "electrons_moved_up_1e12_per_cm2": {"r²SCAN+rVV10": [-0.68]}, "shear_mode_of_rigid_layers_per_cm": {"r²SCAN+rVV10": 13.4, "optB86b-vdW": 13.8, "LDA": 14.1}, "breathing_mode_of_rigid_layers_per_cm": {"r²SCAN+rVV10": 30.3, "rev-vdW-DF2": 31.6, "optB86b-vdW": 31.3, "LDA": 33.9}, "gap_eV": {"r²SCAN+rVV10": 0.655, "LDA": 0.033, "HSE06": 1.033}, "valence_and_conduction_edges_against_the_vacuum_above_eV": {"r²SCAN+rVV10": [-5.781, -5.125], "LDA": [-5.419, -5.386], "HSE06": [-5.98, -4.947]}, "their_places": {"r²SCAN+rVV10": ["Γ, with 99% and 1% on the layers from the bottom", "M, with 0% and 100% on the layers from the bottom"], "rev-vdW-DF2 with spin–orbit coupling": ["Γ, with 99% and 1% on the layers from the bottom", "M, with 1% and 99% on the layers from the bottom"], "HSE06": ["Γ, with 99% and 1% on the layers from the bottom", "M, with 2% and 98% on the layers from the bottom"]}}, "second hollow": {"sites": "AbC BaC", "energy_over_the_first_hollow_meV_per_cell": {"r²SCAN+rVV10": -0.4, "rev-vdW-DF2": -0.14, "optB86b-vdW": -0.14, "LDA": -0.07, "HSE06-D3(BJ)": -1.26}, "spacing_A": {"r²SCAN+rVV10": 3.181, "rev-vdW-DF2": 3.088, "optB86b-vdW": 3.095, "LDA": 2.947}, "potential's_step_mV": {"r²SCAN+rVV10": -22.2, "rev-vdW-DF2": -83.1, "optB86b-vdW": -87.9, "LDA": -102.5, "HSE06-D3(BJ)": -14.2}, "upward_force_left_on_the_upper_layer_eV_per_A_per_cell": {"HSE06-D3(BJ)": -0.127}, "electrons_moved_up_1e12_per_cm2": {"r²SCAN+rVV10": [2.42]}, "shear_mode_of_rigid_layers_per_cm": {"r²SCAN+rVV10": 13.6, "optB86b-vdW": 13.8, "LDA": 14.2}, "breathing_mode_of_rigid_layers_per_cm": {"r²SCAN+rVV10": 30.3, "rev-vdW-DF2": 31.5, "optB86b-vdW": 31.2, "LDA": 33.8}, "gap_eV": {"r²SCAN+rVV10": 0.769, "LDA": 0.227, "HSE06": 1.132}, "valence_and_conduction_edges_against_the_vacuum_above_eV": {"r²SCAN+rVV10": [-5.9, -5.132], "LDA": [-5.632, -5.405], "HSE06": [-6.084, -4.952]}, "their_places": {"r²SCAN+rVV10": ["Γ, with 99% and 1% on the layers from the bottom", "M, with 0% and 100% on the layers from the bottom"], "rev-vdW-DF2 with spin–orbit coupling": ["Γ, with 98% and 2% on the layers from the bottom", "M, with 1% and 99% on the layers from the bottom"], "HSE06": ["Γ, with 99% and 1% on the layers from the bottom", "M, with 1% and 99% on the layers from the bottom"]}}, "bridge": {"sites": "midway between the hollows", "energy_over_the_first_hollow_meV_per_cell": {"r²SCAN+rVV10": 12.85, "LDA": 13.03, "HSE06-D3(BJ)": 20.78}, "spacing_A": {"r²SCAN+rVV10": 3.271, "LDA": 3.04}, "potential's_step_mV": {"r²SCAN+rVV10": 44.8, "LDA": 19.9, "HSE06-D3(BJ)": 44.2}, "upward_force_left_on_the_upper_layer_eV_per_A_per_cell": {"HSE06-D3(BJ)": -0.122}}, "eclipsed": {"sites": "AbC CbA", "energy_over_the_first_hollow_meV_per_cell": {"r²SCAN+rVV10": 68.42, "LDA": 62.02, "HSE06-D3(BJ)": 114.4}, "spacing_A": {"r²SCAN+rVV10": 3.724, "rev-vdW-DF2": 3.61, "optB86b-vdW": 3.613, "LDA": 3.487}, "potential's_step_mV": {"r²SCAN+rVV10": 49.4, "rev-vdW-DF2": 16.0, "optB86b-vdW": 9.5, "LDA": 34.0, "HSE06-D3(BJ)": 48.1}, "upward_force_left_on_the_upper_layer_eV_per_A_per_cell": {"HSE06-D3(BJ)": -0.109}}}, "sliding_between_the_hollows": {"change_in_the_step_from_the_first_to_the_second_mV": {"r²SCAN+rVV10": -132.2, "rev-vdW-DF2": -177.0, "optB86b-vdW": -173.9, "LDA": -241.0, "HSE06-D3(BJ)": -114.9}, "half_the_change_in_polarisation_pC_per_m": {"r²SCAN+rVV10": 0.585, "rev-vdW-DF2": 0.783, "optB86b-vdW": 0.77, "LDA": 1.067, "HSE06-D3(BJ)": 0.509}, "methods_agree_on_that_change's_sign": "yes", "methods_agree_on_the_lower_hollow": "too small to tell in some", "barrier_from_the_lower_hollow_meV_per_cell": {"r²SCAN+rVV10": 13.25, "LDA": 13.07}, "barrier_from_the_lower_hollow_meV_per_A2": {"r²SCAN+rVV10": 1.093, "LDA": 1.123}, "barrier_from_the_higher_hollow_meV_per_cell": {"r²SCAN+rVV10": 12.85, "LDA": 13.03}, "largest_shear_stress_out_of_the_lower_hollow_MPa": {"r²SCAN+rVV10": 254.0, "LDA": 270.0}}, "r²SCAN+rVV10_along_the_long_diagonal": {"shift_from_the_eclipsed_stacking_A": [0.0, 1.08, 2.16, 2.7, 3.24, 3.779, 4.319, 5.399], "energy_meV_per_cell": [68.42, 41.33, 0.0, 7.31, 12.85, 7.08, -0.4, 41.31], "spacing_A": [3.724, 3.485, 3.186, 3.235, 3.271, 3.233, 3.181, 3.484], "potential's_step_mV": [49.4, 60.1, 110.0, 88.7, 44.8, -0.6, -22.2, 31.9]}, "r²SCAN+rVV10_structure_in_the_second_hollow": {"cell_A": [[3.2396, -1.8704, 0.0], [3.2396, 1.8704, 0.0], [0.0, 0.0, 24.0]], "fractional_positions": {"Se": "0.0000 0.0000 0.3061; 0.6667 0.6667 0.4363; 0.3333 0.3333 0.5688", "Hf": "0.3333 0.3333 0.3712", "Zr": "0.0000 0.0000 0.6362", "S": "0.6667 0.6667 0.6939"}}, "notes_on_the_results": {"doubts": ["In rev-vdW-DF2 with spin–orbit coupling and LDA the gap in the first hollow is under 0.15 eV, or closed (bands that overlap can show as a negative gap, or as a small positive one). So small a gap is rough, since the k-mesh and the smearing can move it by a few hundredths of an eV or more."]}, "run_times": ["r²SCAN+rVV10 relaxation in VASP, 15 runs (3 to 6 atoms): 58 to 322 s each on 8 vCPUs (AMD EPYC, Intel Xeon).", "r²SCAN+rVV10 relaxation in VASP, 6 runs (6 atoms): 247 to 661 s each on 16 vCPUs (AMD EPYC).", "r²SCAN+rVV10 single point and bands in VASP, 2 runs (6 atoms): 100 to 123 s each on 16 vCPUs (AMD EPYC).", "r²SCAN+rVV10 single points in VASP, 2 runs (6 atoms): 479 to 607 s each on 8 vCPUs (AMD EPYC, Intel Xeon).", "rev-vdW-DF2 relaxation in VASP, 18 runs (3 to 6 atoms): 28 to 871 s each on 8 vCPUs (AMD EPYC, Intel Xeon).", "rev-vdW-DF2 single point and bands in VASP, 2 runs (6 atoms): 151 to 212 s each on 8 vCPUs (AMD EPYC, Intel Xeon).", "rev-vdW-DF2 single point and bands with spin–orbit coupling in VASP, 2 runs (6 atoms): 499 to 542 s each on 16 vCPUs (AMD EPYC, Intel Xeon).", "rev-vdW-DF2 single point and bands with spin–orbit coupling in VASP (6 atoms): 698 s on 32 vCPUs (Intel Xeon).", "rev-vdW-DF2 single points in VASP, 2 runs (6 atoms): 270 to 335 s each on 8 vCPUs (AMD EPYC, Intel Xeon).", "optB86b-vdW relaxation in VASP, 18 runs (3 to 6 atoms): 36 to 824 s each on 8 vCPUs (AMD EPYC, Intel Xeon).", "optB86b-vdW single point and bands in VASP, 2 runs (6 atoms): 121 to 124 s each on 8 vCPUs (AMD EPYC).", "optB86b-vdW single points in VASP, 2 runs (6 atoms): 273 to 306 s each on 8 vCPUs (Intel Xeon).", "LDA relaxation in VASP, 18 runs (3 to 6 atoms): 27 to 919 s each on 8 vCPUs (AMD EPYC, Intel Xeon).", "LDA single points in VASP (6 atoms): 122 s on 16 vCPUs (Intel Xeon).", "LDA single point and bands in VASP, 2 runs (6 atoms): 126 to 190 s each on 8 vCPUs (AMD EPYC, Intel Xeon).", "LDA single point and bands in VASP, 2 runs (6 atoms): 72 to 85 s each on 32 vCPUs (Intel Xeon).", "LDA single points in VASP, 2 runs (6 atoms): 166 to 208 s each on 8 vCPUs (AMD EPYC).", "HSE06-D3(BJ) single point in VASP, 4 runs (6 atoms): 1,353 to 2,108 s each on 32 vCPUs (AMD EPYC, Intel Xeon).", "r²SCAN+rVV10 single points with spin in VASP, 2 runs (6 atoms): 507 to 519 s each on 8 vCPUs (AMD EPYC).", "r²SCAN+rVV10 single points of the layers, together and alone, in VASP, 2 runs (6 atoms): 230 to 260 s each on 8 vCPUs (AMD EPYC)."]}